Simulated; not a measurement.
{"formula": "Sc2Ti2Sn2N", "space_group": "I4/mmm", "property": "orbital make-up of the electronic states", "method": {"name": "r²SCAN, with Löwdin's projections of the states", "program": "our DFT code", "known_error": "In our tests on 61 crystals, our DFT code and VASP agreed within 0.05 eV on a centre and 1 point on a share nine times in ten, but another choice of orbitals often changes a share by 10 to 60% of itself, and typically moves a centre by 0.1 eV, or by 0.3 for an early metal's d and 0.7 for a metal's p."}, "notes": ["Our DFT code projects the states on free atoms' orbitals, made orthogonal by Löwdin's method, and our own script averages over energy, so counts and shares are approximate.", "A shell's centre is the mean energy of the middle 80% of its filled states, over all its element's atoms, and its marks are the means around their 10% and 90% points. Its count includes its share of the bonds, so a formally empty shell has one too.", "What a shell has below the lowest energy that is counted, as in the 2s bands of N, O and F, is left out, so its count can be short.", "Energies are from the Fermi level, and states are counted down to −12 eV, or −17 for Sn 5s. A shell may have gaps between its marks, so its centre is a mean and needn't be a level. Weight in a distant band can pull a mark far out, and the centre too.", "Densities of states are of both spins, and are converged to about 5%, except beside narrow peaks and in dips. Those at the Fermi level are averaged over about 0.1 eV, so beside a steep edge they take in its tail.", "The rest of the states lies in shells that aren't named, such as most elements' outer s, or in no orbital, as between the atoms. Most metals' empty p shells aren't projected on, so their neighbours' counts and shares take in part of that weight.", "The d shell of Sc is wide enough to take in part of the neighbours' states, so its weight in the filled states and at the Fermi level can be too high.", "These states are calculated without spin–orbit coupling, which would split Sn 5p."], "caution": "The crystal's structure or ground state is in some doubt; see the notes after the results.", "values": {"filled_shells": {"Sc 3d": {"electrons_per_atom": 1.8, "centre_eV": -2.12, "lower_mark_eV": -6.0, "upper_mark_eV": -0.2}, "Ti 3d": {"electrons_per_atom": 2.8, "centre_eV": -2.17, "lower_mark_eV": -5.8, "upper_mark_eV": -0.2}, "Sn 5s": {"electrons_per_atom": 1.4, "centre_eV": -8.04, "lower_mark_eV": -8.9, "upper_mark_eV": -5.5}, "Sn 5p": {"electrons_per_atom": 3.3, "centre_eV": -2.6, "lower_mark_eV": -4.4, "upper_mark_eV": -1.6}, "N 2p": {"electrons_per_atom": 4.2, "centre_eV": -5.14, "lower_mark_eV": -6.1, "upper_mark_eV": -3.8}}, "states_at_the_fermi_level_per_eV_per_atom": 0.68, "mean_states_per_eV_per_atom_in_ranges_from_the_fermi_level": {"−1.5 to 0 eV": 0.38, "−0.3 to 0 eV": 0.64, "0 to 0.3 eV": 0.61, "0 to 1.5 eV": 0.84}, "shares_at_the_fermi_level_percent": {"Sc 3d": 44, "Ti 3d": 44, "Sn 5p": 6, "N 2p": 1, "the rest": 5}, "states_at_the_fermi_level_per_eV_per_atom_of_its_element": {"Sc 3d": 1.05, "Ti 3d": 1.05, "Sn 5s": 0.003, "Sn 5p": 0.13, "N 2p": 0.058}}, "structure": {"cell": {"a": 4.178, "c": 14.817}, "sites": [["Sc", "4e", 0, 0, 0.154], ["Ti", "4c", 0, 0.5, 0], ["Sn", "4e", 0, 0, 0.3584], ["N", "2a", 0, 0, 0]], "relaxed_in": "r²SCAN", "starting_structure": "a calculated one from the Alexandria database"}, "ground_state": {"method": "r²SCAN", "program": "our DFT code", "energy_above_hull_meV_per_atom": 0, "magnetic_order": "antiferromagnetic"}, "notes_on_the_results": {"notes": ["Within 1.5 eV of the Fermi level the density of states, per eV and atom and averaged over about 0.1 eV, is highest (0.99) at +0.60 eV. Within 1.5 eV of the Fermi level it is lowest (0.073) at −0.85 eV.", "The remaining notes are on the crystal's structure and ground state.", "Only some starts reach its moments, and DFT often gives such a metal moments that the real one lacks, so this one's may not be real."]}, "run_times": {"this_property": ["Our DFT code, r²SCAN single point with density of states (14 atoms, 405 k-points, 2,048-point k-mesh for the density of states, spin-polarised): 3.1 min on 16 vCPUs (AMD EPYC)."]}}